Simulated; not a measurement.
{"formula": "Mn3Ni5", "space_group": "Cmmm", "property": "shifts of the vibrations at Γ with pressure", "method": {"name": "harmonic modes at Γ, from force constants by displacements in r²SCAN, in cells with 2% less and more volume, with the shape and atoms relaxed, in the same magnetic order", "program": "The DFT code, with our own scripts for the modes and their slopes", "known_error": "In our only test on a metal, Sb, the slope was nearly twice the measured one, while in 14 insulators without moments, half of 62 measured slopes, all under 10 cm⁻¹ per GPa, were met within 0.4."}, "notes": ["A Grüneisen parameter is −d ln ν/d ln V, and a slope is that times the frequency over the bulk modulus, both at zero pressure and 0 K.", "In our tests, two codes' Grüneisen parameters differed by up to 0.15 for lines above 170 cm⁻¹, and mostly by up to 0.4 for those from 90 to 150, and none under 90 was compared. For a line near 90 cm⁻¹ that pressure softens fast, they were −5.9 and −4.4.", "In our tests on 20 non-magnetic metals in r²SCAN, 1.5 times the k-points along each axis changed the highest line's Grüneisen parameter by 3% or less in 18, and by 10 and 14% in the other two.", "The k-points can move a metal's low modes far: in our tests a denser mesh raised one by half in one metal, and made a large imaginary one real in another.", "The remaining notes are on the crystal's structure and ground state.", "r²SCAN can give a metal moments that are too large, or that the real one lacks, and can choose the wrong order.", "r²SCAN's large moments on Mn made several metals' volumes over 5% too large in our tests."], "caution": "Some of these results are doubtful; see the notes after them.", "values": {"highest_mode_slope_cm-1_per_GPa": 3.1, "highest_mode_gruneisen_parameter": 1.81, "least_gruneisen_parameter_of_modes_from_50_cm-1": 1.2, "modes": [{"frequency_cm-1": 152, "symmetry": "B1g", "allowed_in": "Raman", "gruneisen_parameter": 1.8, "slope_cm-1_per_GPa": 1.6, "kinetic_energy_and_motion": "Ni 56%, Mn 44%"}, {"frequency_cm-1": 155, "symmetry": "B3u", "allowed_in": "infrared", "gruneisen_parameter": 1.7, "slope_cm-1_per_GPa": 1.6, "kinetic_energy_and_motion": "Ni 78%, Mn 22%"}, {"frequency_cm-1": 161, "symmetry": "Ag", "allowed_in": "Raman", "gruneisen_parameter": 1.3, "slope_cm-1_per_GPa": 1.2, "kinetic_energy_and_motion": "Ni 55%, Mn 45%"}, {"frequency_cm-1": 164, "symmetry": "B2u", "allowed_in": "infrared", "gruneisen_parameter": 1.2, "slope_cm-1_per_GPa": 1.2, "kinetic_energy_and_motion": "Ni 77%, Mn 23%"}, {"frequency_cm-1": 202, "symmetry": "Au", "allowed_in": "neither Raman nor infrared", "gruneisen_parameter": 2.07, "slope_cm-1_per_GPa": 2.5, "kinetic_energy_and_motion": "Ni 100%"}, {"frequency_cm-1": 207, "symmetry": "B1u", "allowed_in": "infrared", "gruneisen_parameter": 1.86, "slope_cm-1_per_GPa": 2.3, "kinetic_energy_and_motion": "Ni 55%, Mn 45%"}, {"frequency_cm-1": 208, "symmetry": "B2g", "allowed_in": "Raman", "gruneisen_parameter": 2.04, "slope_cm-1_per_GPa": 2.5, "kinetic_energy_and_motion": "Ni 100%"}, {"frequency_cm-1": 210, "symmetry": "B3u", "allowed_in": "infrared", "gruneisen_parameter": 1.71, "slope_cm-1_per_GPa": 2.1, "kinetic_energy_and_motion": "Mn 61%, Ni 39%"}, {"frequency_cm-1": 212, "symmetry": "B2u", "allowed_in": "infrared", "gruneisen_parameter": 1.81, "slope_cm-1_per_GPa": 2.3, "kinetic_energy_and_motion": "Ni 64%, Mn 36%"}, {"frequency_cm-1": 215, "symmetry": "B2u", "allowed_in": "infrared", "gruneisen_parameter": 1.68, "slope_cm-1_per_GPa": 2.2, "kinetic_energy_and_motion": "Ni 77%, Mn 23%"}, {"frequency_cm-1": 216, "symmetry": "B1u", "allowed_in": "infrared", "gruneisen_parameter": 1.73, "slope_cm-1_per_GPa": 2.2, "kinetic_energy_and_motion": "Ni 95%"}, {"frequency_cm-1": 222, "symmetry": "B3u", "allowed_in": "infrared", "gruneisen_parameter": 1.58, "slope_cm-1_per_GPa": 2.1, "kinetic_energy_and_motion": "Ni 92%"}, {"frequency_cm-1": 224, "symmetry": "B1u", "allowed_in": "infrared", "gruneisen_parameter": 1.46, "slope_cm-1_per_GPa": 1.9, "kinetic_energy_and_motion": "Mn 65%, Ni 35%"}, {"frequency_cm-1": 232, "symmetry": "B3g", "allowed_in": "Raman", "gruneisen_parameter": 1.48, "slope_cm-1_per_GPa": 2.1, "kinetic_energy_and_motion": "Mn 100%"}, {"frequency_cm-1": 253, "symmetry": "B2u", "allowed_in": "infrared", "gruneisen_parameter": 1.84, "slope_cm-1_per_GPa": 2.8, "kinetic_energy_and_motion": "Ni 71%, Mn 29%"}, {"frequency_cm-1": 259, "symmetry": "B3u", "allowed_in": "infrared", "gruneisen_parameter": 1.97, "slope_cm-1_per_GPa": 3.0, "kinetic_energy_and_motion": "Ni 72%, Mn 28%"}, {"frequency_cm-1": 262, "symmetry": "Ag", "allowed_in": "Raman", "gruneisen_parameter": 1.76, "slope_cm-1_per_GPa": 2.8, "kinetic_energy_and_motion": "Mn 55%, Ni 45%"}, {"frequency_cm-1": 263, "symmetry": "B1g", "allowed_in": "Raman", "gruneisen_parameter": 1.9, "slope_cm-1_per_GPa": 3.0, "kinetic_energy_and_motion": "Mn 56%, Ni 44%"}, {"frequency_cm-1": 289, "symmetry": "B1u", "allowed_in": "infrared", "gruneisen_parameter": 1.86, "slope_cm-1_per_GPa": 3.2, "kinetic_energy_and_motion": "Ni 51%, Mn 49%"}, {"frequency_cm-1": 290, "symmetry": "B3u", "allowed_in": "infrared", "gruneisen_parameter": 1.91, "slope_cm-1_per_GPa": 3.3, "kinetic_energy_and_motion": "Ni 55%, Mn 45%"}, {"frequency_cm-1": 291, "symmetry": "B2u", "allowed_in": "infrared", "gruneisen_parameter": 1.81, "slope_cm-1_per_GPa": 3.1, "kinetic_energy_and_motion": "Mn 53%, Ni 47%"}], "bulk_modulus_GPa": 167, "percent_change_of_axes_for_1_percent_of_volume": {"a": 0.26, "b": 0.37, "c": 0.37}}, "structure": {"cell": {"a": 7.121, "b": 7.219, "c": 3.577}, "sites": [["Mn", "2a", 0, 0, 0], ["Mn", "4j", 0, 0.2573, 0.5], ["Ni", "2b", 0.5, 0, 0], ["Ni", "4e", 0.25, 0.25, 0], ["Ni", "4h", 0.2513, 0, 0.5]], "relaxed_in": "r²SCAN", "starting_structure": "a calculated one from the Alexandria database"}, "ground_state": {"method": "r²SCAN", "program": "dft", "energy_above_hull_meV_per_atom": 29, "magnetic_order": "ferrimagnetic"}, "notes_on_the_results": {"notes": ["If it's really a metal, free electrons largely hide the infrared lines.", "A separate calculation of its harmonic spectrum, by frozen waves, found no imaginary mode at its own wavevectors."]}, "run_times": {"this_property": ["r²SCAN relaxation in a fixed cell, 6 runs (8 atoms, 1,008 k-points, spin-polarised): from 19 s (1 step) to 30 s (3 steps) on 16 vCPUs (AMD EPYC), summing to 2.4 min.", "r²SCAN finite-difference Γ-point phonons with their ground state, 3 runs (8 atoms, 1,008 k-points, spin-polarised): 7.6 to 24 min each on 16 vCPUs, summing to 41 min.", "Together these used 12 vCPU-hours."]}}